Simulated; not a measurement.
{"formula": "Zr2Ag", "space_group": "C2/m", "property": "optical response and colour of a metal", "method": {"name": "r²SCAN", "program": "dft", "known_error": "In our tests on 21 metals, its reflectance near 633 nm missed the measured one by 4 percentage points in the median, but by 19 to 28 in copper, TiN and AuAl₂, and in an earlier test by 38 in VN."}, "notes": ["The spectrum is that of independent particles, without local fields or spin–orbit coupling. The free electrons' damping isn't calculated, but taken as 0.1 eV. The transitions between bands are smeared by 0.1 eV, and their lifetimes, which would smooth peaks and dips, are left out.", "A reflectance is a flat surface's at normal incidence, and the colour is that of its mirror reflection in daylight. They and ε are means over polarisations. The film is free-standing and has that mean ε, and the sunlight is AM1.5G. The sphere is far smaller than the wavelength, and a value for a range is a mean over photon energy.", "r²SCAN puts the filled d bands of Ag too high, so any transitions from them begin too low, in a true metal by some tenths of an eV.", "The lowest plasmon is taken as the first energy at which ε₁ rises through zero with an ε₂ under 2, or under 5 if that zero is sharp. The strongest peak of energy loss can lie far higher. Over 8 eV ε₁ often grazes zero, so the plasmon can be many eV wide, and another zero could have counted. Its energy hasn't been tested against measurement."], "values": {"unscreened_plasma_energy_of_free_electrons_eV": 3.15, "least_unscreened_plasma_energy_over_polarisations_eV": 2.7, "polarisation_of_plasmon_and_onset": "in the direction in which the crystal conducts best", "lowest_plasmon_eV": 13.73, "interband_onset_eV": null, "reflectance_percent": {"450 nm": 57, "550 nm": 58, "633 nm": 58, "650 nm": 57}, "permittivity_at_633_nm": {"ε1": -0.18, "ε2": 25}, "interband_ε2": {"0.5 eV": 66, "0.75 eV": 46, "1 eV": 38, "1.25 eV": 35, "1.5 eV": 30, "2 eV": 25, "3 eV": 15, "5 eV": 6.5}, "plasmonic_quality_−ε1/ε2_at_633_nm": 0.01, "colour_CIELAB": {"L*": 81, "a*": 0, "b*": 1, "C*": 1}, "sunlight_absorbed_by_an_opaque_piece_percent": 40, "daylight_through_a_10_nm_film_percent": 19, "width_of_hyperbolic_range_eV": 0.0, "absorption_of_a_small_sphere_in_water_um2_per_um3": {"400 to 700 nm": 14, "700 to 1350 nm": 4.5}, "mean_interband_ε2_from_800_to_2500_nm": 41}, "structure": {"cell": {"a": 12.146, "b": 3.299, "c": 6.578, "beta": 105.01}, "sites": [["Zr", "4i", 0.0206, 0, 0.2656], ["Zr", "4i", 0.3232, 0, 0.3822], ["Ag", "4i", 0.336, 0, 0.9402]], "relaxed_in": "r²SCAN", "starting_structure": "a calculated one from the Alexandria database"}, "ground_state": {"method": "r²SCAN", "program": "dft", "energy_above_hull_meV_per_atom": 81, "magnetic_order": "none"}, "notes_on_the_results": {"notes": ["The free electrons' plasma energy is 3.15 eV (3.4 at 4° from c, 3.3 along b and 2.7 nearly perpendicular to the bc plane). The plasmon is given for light polarised in the direction in which the crystal conducts best. That polarisation's ε₁ first rises through zero at 0.85 eV, but with an ε₂ of 43 that is too damped to count as a plasmon. The lowest zero that is sharp, or has little loss, is the plasmon at 13.73 eV.", "For light polarised in the direction in which the crystal conducts best, the ε₂ of the transitions between bands is already over 1 at 0.3 eV, the lowest energy that is looked at, so no onset is given. A clear window, in which it stays under 1 just above the plasmon, is looked for only where the plasmon lies under 5 eV.", "At 633 nm, by axis, ε is −1.5 + 23i nearly perpendicular to the ab plane, −0.90 + 27i at 3° from a and 1.8 + 26i along b. Depending on the polarisation, the reflectance runs from 57 to 59%, a contrast of 3 points by the unrounded values.", "The absorption of a small sphere of it in water has no strong, clear peak between 0.5 and 5 eV, but rises to 78 μm² per μm³ by 5 eV. The sphere's plasmon needs ε₁ near −3.5 and a small ε₂.", "From 0.84 eV to 2.08 eV, ε₁ is negative for one polarisation and positive for another. But to count as hyperbolic it has to be larger in size than ε₂ in both, and no such range is 0.05 eV wide. Within that stretch it comes nearest at 1.29 eV, where ε is −5.7 + 35i at 6° from c and 5.4 + 33i nearly perpendicular to the bc plane.", "The remaining notes are on the crystal's structure and ground state.", "The crystal lies 81 meV per atom above another structure of this formula, a measured one (COD 1509570) in space group I4/mmm."]}, "run_times": {"this_property": ["r²SCAN single point with independent-particle optics (6 atoms, 540 k-points, 270-point k-mesh for the optics, 102 bands, k·p interpolation between the k-points): 4.2 min on 4 vCPUs (Intel Xeon)."]}}